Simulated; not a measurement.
{"title": "Selective deposition: a molecule's loss from a full layer of Si(nPr)(OMe)₃ [trimethoxy(propyl)silane] on amorphous SiO₂ with 4.1 OH per nm², by H₂ [hydrogen]", "notation": "A star marks what is bound to the surface. Where an atom or a bond is called the face's, it may be the layer's.", "scope": "Only a few sorts of loss were searched, and “the by-product” is whatever leaves the layer. No other isomer of what leaves was searched.", "series": [{"series": "Selective deposition: a molecule's loss from a layer of Si(nPr)(OMe)₃ [trimethoxy(propyl)silane] on each surface, by H₂ [hydrogen]", "what_changes": "the surface"}, {"series": "Selective deposition: a molecule's loss from a layer of each inhibitor on amorphous SiO₂ with 4.1 OH per nm², by H₂ [hydrogen]", "what_changes": "the inhibitor"}, {"series": "Selective deposition: a molecule's loss from a layer of Si(nPr)(OMe)₃ [trimethoxy(propyl)silane] on amorphous SiO₂ with 4.1 OH per nm², by each co-reactant", "what_changes": "the co-reactant"}], "method": {"slab": "The slab was cut from a glass that the learned potential PET-MAD-S 1.6 quenched from the melt, and that r²SCAN+rVV10 relaxed to zero stress. Its lower part is held, and the cut bonds there are capped with H or OH. That potential chose which silanols to condense, and annealed the top, and r²SCAN+rVV10 then chose among several forms. It carries a layer of SiC₅H₁₃O₂ from Si(nPr)(OMe)₃, held by Si–O bonds, in place of some of the face's H (Si(nPr)(OMe)₃ + H* → SiC₅H₁₃O₂* + CH₄O), with 4 in the cell, or 2.8 per nm². Learned potentials proposed that packing, and it's full by our own criterion. For each sort of loss up to three molecules were tried, from the half that the potential finds better held (or the nearest pairs, for a disulfide), and the easiest is given. A weaker one may go sooner, and the last ones later. For this record DFT relaxed all but the 34 held atoms of the slab's 181 (Si₃₃C₂₀H₆₀O₆₈), in a periodic cell of 12.05 by 12.04 Å at 91° (1.45 nm²) that is 30 Å high.", "dft": "Plane-wave PAW DFT, with a cutoff of 540 eV (around which the plane waves fade out), the Γ point alone, Gaussian smearing of 0.01 eV and a dipole correction. Each gas is one molecule in a box, at the same cutoff. Structures were converged on r²SCAN+rVV10's own forces, to 0.03 eV/Å unless a doubt says otherwise, by our optimiser, in which a learned potential only chooses the next point. Each energy is then a single point with a search for lower electronic states, magnetic ones included. The values in HSE06-D3(BJ), optB88-vdW, rev-vdW-DF2 and ωB97M-V are such single points on r²SCAN+rVV10's structures, and not those methods' own minima or saddles.", "search_for_poses": "The bound state is the lowest unreacted one that the searches for reactions met, so only places near the reacting sites were tried.", "search_for_reactions": "The sorts of reaction were chosen by rule, from the molecule's groups and the face's sites. Each was searched with the potential PET-MAD (PET-MAD-S 1.6, learned from r²SCAN without spin), with D3(BJ) added, from many docked starts at a few sites of each kind, by climbing from half-made bonds and by driving them. DFT followed the likeliest paths of the likeliest sorts, going by their tops and by how firmly their products are held. A product is its own path's, and a lower one may lie at another site. A saddle has a negative curvature in DFT, and was followed down on both sides. No barrier was searched for between the gas, the bound state and a path's own start. A lower path, or another reaction altogether, may exist.", "warnings": "The optimiser's points go through the program's interface for dynamics, which can warn of a trajectory's energy whenever the search jumps to an unrelated structure. A real change of electronic state at a given structure shows against its single point, and is then listed as a doubt.", "states": "All of these are r²SCAN+rVV10's, unless a key names another method. An atom's number is its place in the cell, and a bonded neighbour is any atom within about 1.3 times the sum of the covalent radii, which at a saddle can be a mere contact. Energies count from the surface before the step, with any arriving gas far away. An imaginary wavenumber is from DFT's curvature along a direction that the optimiser's model gave, so its size is a lower limit. A slab's gap and edges are those of the whole thin slab at its k-points, surface states and underside included, so they aren't the material's own. Where a molecule has no bound empty level, its LUMO is a state of its box. The dipole is the whole cell's, and is positive where its positive end is on top. Lists of vibrations hold the other atoms still, and so can give a smaller imaginary one. Positions are those of the molecule and the atoms that hold it, with the vacuum along +z."}, "known_errors": ["This method's transition states missed our check against measurements: r²SCAN+rVV10 put 18 of 19, mostly of small molecules on silicon and metals, lower against the gas than experiments do, and was off by 0.38 eV on average (76% of their mean size, or 3.7 decades in a rate at 250 °C), and rev-vdW-DF2 by 0.30 eV (59%). A second check judged r²SCAN+rVV10's mean errors by pass marks that we fixed beforehand. Its measurements are mostly of small molecules, and its desorptions mostly of weakly bound ones, near 200 K. The 55 free-energy barriers to desorption from metals were 22% off, mostly too high, which passes, but is no better than guessing one value for all (rev-vdW-DF2 was 30% off, mostly too low, and misses). Without Au and Ag r²SCAN+rVV10's error is 32%, which would miss. The 31 on bare oxides and graphite were 18% off, which passes (rev-vdW-DF2 was 29% off, and misses). The 20 prefactors of desorption were 1.5 decades off, mostly too high, which only just passes, but is no better than guessing one value for all. The 16 free-energy barriers to a first reaction on metals were 26% off, mostly too low, which misses (rev-vdW-DF2 was 26% off, mostly too low, and misses). The 14 free-energy barriers to a layer's decomposition on metals were 51% off, mostly too high, which misses, and is no better than guessing one value for all (rev-vdW-DF2 was 50% off, and misses). The worst was four times too high, in a perfect layer that left its fragments no free site, and 3 more layers gave no value. The 10 chances that a precursor reacts at a collision were 4.2 decades off, too high in 8, which misses, and is no better than guessing one value for all (rev-vdW-DF2 was 4.0 decades off, too high in 8, and misses). About half of those references are our estimates from the dose that saturates a face, whereas the calculation is for its best site. The 12 chances that H₂ or CH₄ reacts at a collision with a metal were 1.6 decades off, too high in 12, which passes (rev-vdW-DF2 was 1.0 decades off, too high in 10, and passes). The 43 full layers' densities were 27% off, which misses. On metals the outcome was right for 42 of 43 molecules that react on heating, and 18 of 27 that leave whole, which misses. Another 5 of its slowest cases hadn't ended. No rate was checked for a precursor of Mo, Ru or Hf, on a native oxide, or for any precursor on a layer.", "Outside the rates, energies are electronic ones, extrapolated to no smearing, with no zero-point, thermal or entropy terms and no spin–orbit coupling. They hold for this slab and coverage, and the slab's size wasn't varied for this case.", "The layer is one small, perfect patch, and its neighbours' rearranging adds noise to every energy. A molecule beside a gap, a step or an earlier loss may go much sooner. One that has made further bonds to the face or to its neighbours, which this layer leaves out, may go much later.", "These are calculated steps on ideal slabs, and no forecast of whether or where a film grows, even where the methods agree. A rule that we built on such steps called 22 of 50 published cases of selective deposition rightly (44%), where always saying “no selectivity” gets 25.", "The SiO₂ slab isn't in its lowest form. The values here count from the slab as it was prepared, unless they say otherwise."], "doubts": ["This is one patch of 1.5 nm² of one glass, whose sites differ from each other and from other patches'. It has strained small rings, and hollows about 5 Å deep.", "Some of these results are doubtful; see the notes after them."], "reactions": [{"sort": "the group's removal with the co-reactant", "equation": "C₅H₁₃O₂Si* + H₂ → C₅H₁₄O₂Si + H*", "reacting_bonds": {"where_the_path's_search_began": "with its hydrogen going to an O atom bonded to two Si, for the first molecule that was tried", "bonds_to_form": ["Si119–H182", "H183–O90"], "bonds_to_break": ["H182–H183", "Si119–O90"]}, "outcome": "One saddle was found on the path.", "values": [{"quantity": "energy of the highest saddle, from the reactants apart", "eV": {"r²SCAN+rVV10": 2.55, "HSE06-D3(BJ)": 2.55, "optB88-vdW": 2.57, "rev-vdW-DF2": 2.5, "ωB97M-V": 2.64}, "agreement": "The slab's 5 methods with dispersion agree on the sign, and span 0.14 eV, or 5% of r²SCAN+rVV10's value."}, {"quantity": "largest rise to a saddle on the path itself", "definition": "The energy of the saddle less that of the adsorbed complex. The path itself starts 0.14 eV above the latter, and no barrier between those two was calculated.", "eV": {"r²SCAN+rVV10": 2.54, "HSE06-D3(BJ)": 2.53, "optB88-vdW": 2.57, "rev-vdW-DF2": 2.47, "ωB97M-V": 2.66}, "agreement": "The slab's 5 methods with dispersion span 0.19 eV, or 7% of r²SCAN+rVV10's value."}, {"quantity": "reaction energy with all the products on the surface, from the reactants apart", "eV": {"r²SCAN+rVV10": 1.55, "HSE06-D3(BJ)": 1.53, "optB88-vdW": 1.56, "rev-vdW-DF2": 1.53, "ωB97M-V": 1.49}, "agreement": "The slab's 5 methods with dispersion agree on the sign, and span 0.07 eV, or 5% of r²SCAN+rVV10's value."}, {"quantity": "reaction energy with the by-product in the gas, from the reactants apart", "eV": {"r²SCAN+rVV10": 2.1, "HSE06-D3(BJ)": 1.99, "optB88-vdW": 2.33, "rev-vdW-DF2": 1.87, "ωB97M-V": 2.19}, "agreement": "The slab's 5 methods with dispersion agree on the sign, and span 0.46 eV, or 22% of r²SCAN+rVV10's value."}, {"quantity": "desorption energy of the by-product, which includes the surface's relaxation afterwards, with no barrier searched for", "eV": {"r²SCAN+rVV10": 0.54, "HSE06-D3(BJ)": 0.46, "optB88-vdW": 0.77, "rev-vdW-DF2": 0.34, "ωB97M-V": 0.7}, "agreement": "The slab's 5 methods with dispersion agree on the sign, and span 0.43 eV, or 80% of r²SCAN+rVV10's value."}], "states": [{"state": "the path's start", "is": "a minimum", "energy_eV": 0.16, "lengths_Å": {"Si119–H182": 3.09, "H183–O90": 2.31, "H182–H183": 0.74, "Si119–O90": 1.65}}, {"state": "the saddle", "is": "a saddle", "energy_eV": 2.55, "lengths_Å": {"Si119–H182": 1.66, "H183–O90": 1.09, "H182–H183": 1.19, "Si119–O90": 1.91}, "angles_deg": {"H183–H182–Si119": 82, "O90–Si119–H182": 71, "H182–H183–O90": 133, "Si119–O90–H183": 73}, "imaginary_wavenumber_per_cm": 919, "bonded_neighbours_Å": {"O90": "H183 1.09, Si69 1.65, Si119 1.91", "Si119": "O131 1.65, O136 1.67, O90 1.91, H182 1.66, C122 1.88", "H182": "Si119 1.66", "H183": "O90 1.09"}, "bader_charges_e": {"O90": -1.56, "Si119": 3.16, "H182": -0.61, "H183": 0.57}, "gap_eV": {"r²SCAN+rVV10": 4.83, "HSE06-D3(BJ)": 5.79}, "dipole_e_Å": -0.12}, {"state": "the path's end", "is": "a minimum", "energy_eV": 1.55, "lengths_Å": {"Si119–H182": 1.47, "H183–O90": 0.97, "H182–H183": 2.58, "Si119–O90": 2.83}, "bonded_neighbours_Å": {"O90": "H183 0.97, Si69 1.62", "Si119": "H182 1.47, O131 1.63, O136 1.67, C122 1.86", "H182": "Si119 1.47", "H183": "O90 0.97"}, "bader_charges_e": {"O90": -1.46, "Si119": 3.09, "H182": -0.71, "H183": 0.63}, "gap_eV": {"r²SCAN+rVV10": 5.11, "HSE06-D3(BJ)": 6.05}, "dipole_e_Å": -0.03}, {"state": "the surface after the step", "is": "a minimum", "lengths_Å": {"H183–O90": 0.96}, "bonded_neighbours_Å": {"O90": "H183 0.96, Si69 1.61", "H183": "O90 0.96"}, "bader_charges_e": {"O90": -1.46, "H183": 0.63}, "gap_eV": {"r²SCAN+rVV10": 5.22, "HSE06-D3(BJ)": 6.22}, "band_edges_from_the_vacuum_eV": {"r²SCAN+rVV10": {"highest_filled": -6.61, "lowest_empty": -1.39}, "HSE06-D3(BJ)": {"highest_filled": -7.35, "lowest_empty": -1.13}}, "dipole_e_Å": -0.06}, {"state": "the leaving gas", "is": "a molecule of SiC₅H₁₄O₂", "lengths_Å": {"Si119–H182": 1.48}, "bonded_neighbours_Å": {"Si119": "H182 1.48, O136 1.64, O131 1.64, C122 1.86", "H182": "Si119 1.48"}, "bader_charges_e": {"Si119": 3.1, "H182": -0.71}, "homo_lumo_gap_eV": {"r²SCAN+rVV10": 6.55, "HSE06-D3(BJ)": 6.97}}], "vibrations_at_its_top": {"method": "r²SCAN+rVV10, harmonic, with imaginary wavenumbers written as negative", "moving_atoms": "C5H16O3Si", "zero_point_energy_less_the_reactants_eV": 0.14, "wavenumbers_per_cm": [3132, 3119, 3099, 3097, 3087, 3083, 3079, 3065, 3040, 3026, 3019, 3018, 3006, 3004, 2153, 1668, 1511, 1499, 1495, 1487, 1486, 1485, 1482, 1476, 1466, 1449, 1394, 1353, 1325, 1244, 1237, 1222, 1209, 1205, 1184, 1176, 1160, 1108, 1095, 1074, 1061, 1049, 1014, 900, 833, 814, 812, 777, 771, 703, 687, 632, 546, 445, 370, 347, 332, 324, 296, 261, 257, 232, 218, 185, 179, 164, 153, 148, 121, 116, 88, 82, 70, 50, -905]}, "positions_Å": {"the saddle": "Si69 5.84 11.47 14.34; O90 7.09 10.60 14.96; Si119 7.12 9.21 16.27; C120 5.24 10.13 19.95; C121 6.07 9.41 18.90; C122 6.11 10.14 17.55; H123 5.22 9.58 20.90; H124 5.64 11.12 20.14; H125 4.21 10.25 19.61; H126 7.10 9.28 19.26; H127 5.68 8.39 18.76; H128 5.08 10.35 17.22; H129 6.58 11.12 17.69; C130 9.80 9.31 16.65; O131 8.50 9.08 17.16; H132 9.87 9.07 15.59; H133 10.51 8.69 17.20; H134 10.06 10.37 16.78; C135 4.73 7.70 16.18; O136 6.12 7.91 15.91; H137 4.61 6.75 16.70; H138 4.30 8.50 16.77; H139 4.20 7.63 15.22; H182 7.97 8.70 14.94; H183 7.62 9.76 14.52", "the surface after the step": "Si69 5.94 11.31 14.35; O90 7.13 10.37 14.87; H183 7.93 10.30 14.34"}}], "rates": {"about": "Rates are by transition-state theory, from each named method's energies on r²SCAN+rVV10's structures, with a value for each temperature. The spread is the range of the methods' logarithms. rev-vdW-DF2 and optB88-vdW are close kin, so their agreement shows little. Gases are ideal, with their translation, rigid rotation, symmetry number and spin. Calculated vibrations are r²SCAN+rVV10's harmonic ones, of the whole molecule and of the surface's light atoms that it engages. A small imaginary one counts as real, and any under 50 cm⁻¹ is raised to that. Every site is taken to cover 0.2 nm², to match the calculated one, to ignore its neighbours and to trap each molecule that strikes it while it's empty. Desorption follows from that by detailed balance. “At once” marks a constant over kT/h, about 10¹³ s⁻¹, where this theory fails and no spread is given. A reaction's rate is how fast an unreacted site is converted for good, if that were its only reaction. A layer's group that leaves as a molecule counts as lost only once it's in the gas. The rate includes the wait for a molecule, so it can't exceed the collisions, and methods that all reach that limit may still differ on the barrier. Tunnelling, other conformers and a weakly bound molecule's free gliding are left out, so the spread isn't the whole error. These are single steps on an ideal face, and not rates of growth.", "celsius": [150, 250, 350, 450], "gas_pressure_Pa": 10, "log10_collisions_with_a_site_per_second": [5.3, 5.2, 5.2, 5.1], "reactions": [{"equation": "C₅H₁₃O₂Si* + H₂ → C₅H₁₄O₂Si + H*", "vibrations": "calculated", "log10_reverse_rate_constant_per_second": {"r²SCAN+rVV10": [1.3, 3.3, 4.7, 5.7], "rev-vdW-DF2": [1.6, 3.6, 4.9, 5.9], "optB88-vdW": [1.1, 3.2, 4.6, 5.6], "HSE06-D3(BJ)": [1.0, 3.1, 4.5, 5.5], "ωB97M-V": [-0.5, 1.9, 3.5, 4.7], "spread": [2.1, 1.7, 1.4, 1.2]}, "desorption_of_its_by_product": {"log10_rate_constant_per_second": {"r²SCAN+rVV10": ["at once", "at once", "at once", "at once"], "rev-vdW-DF2": ["at once", "at once", "at once", "at once"], "optB88-vdW": [12.9, "at once", "at once", "at once"], "HSE06-D3(BJ)": ["at once", "at once", "at once", "at once"], "ωB97M-V": ["at once", "at once", "at once", "at once"]}}, "log10_chance_that_a_colliding_molecule_reacts_before_it_leaves": {"r²SCAN+rVV10": [-34.3, -28.3, -24.2, -21.3], "rev-vdW-DF2": [-33.7, -27.8, -23.8, -20.9], "optB88-vdW": [-34.5, -28.5, -24.4, -21.4], "HSE06-D3(BJ)": [-34.3, -28.3, -24.2, -21.3], "ωB97M-V": [-35.3, -29.1, -24.9, -21.9], "spread": [1.6, 1.3, 1.1, 1.0]}, "log10_rate_per_site_per_second": {"r²SCAN+rVV10": [-29.0, -23.1, -19.1, -16.1], "rev-vdW-DF2": [-28.4, -22.6, -18.6, -15.8], "optB88-vdW": [-29.2, -23.2, -19.2, -16.3], "HSE06-D3(BJ)": [-29.0, -23.1, -19.0, -16.1], "ωB97M-V": [-30.0, -23.9, -19.7, -16.7], "spread": [1.6, 1.3, 1.1, 0.9]}}]}, "notes_on_the_results": {"doubts": ["The layer is crowded, in that its weakest molecule gains 0.3 eV less than a lone one in r²SCAN+rVV10. Any one molecule's loss can relieve that, so a fast loss may only thin the layer.", "No bound state of the whole molecule was found."]}, "run_times": ["r²SCAN+rVV10 relaxation, with the learned potential PET-MAD choosing the steps, 5 runs (161 to 183 atoms): 64 to 208 s each on 16 vCPUs (AMD EPYC, Intel Xeon).", "r²SCAN+rVV10 single point, with a search for lower electronic states, 8 runs (161 to 183 atoms): 61 to 106 s each on 16 vCPUs (AMD EPYC).", "r²SCAN+rVV10 relaxation of a molecule in the DFT code, with the learned potential PET-MAD choosing the steps, 2 runs (2 to 22 atoms): 13 to 54 s each on 8 vCPUs (AMD EPYC).", "r²SCAN+rVV10 single point of a molecule in the DFT code, with a search for lower electronic states, 2 runs (2 to 22 atoms): 18 to 64 s each on 8 vCPUs (AMD EPYC).", "search for the step's paths with the learned potential PET-MAD and D3(BJ) (183 atoms): 6,137 s on 32 vCPUs (AMD EPYC).", "r²SCAN+rVV10 search for saddles and their ends in the DFT code, with the learned potential PET-MAD choosing the steps (183 atoms): 1,289 s on 16 vCPUs (Intel Xeon).", "anneals by molecular dynamics, and relaxations with a learned potential, and not DFT (161 atoms): 37 s on one shared H100.", "rev-vdW-DF2 single point of a molecule in the DFT code, with a search for lower electronic states, 2 runs (2 to 22 atoms): 10 to 39 s each on 8 vCPUs (AMD EPYC).", "optB88-vdW single point of a molecule in the DFT code, with a search for lower electronic states, 2 runs (2 to 22 atoms): 10 to 43 s each on 8 vCPUs (AMD EPYC).", "HSE06-D3(BJ) single point of a molecule in the DFT code, with a search for lower electronic states (2 atoms): 9 s on 8 vCPUs (AMD EPYC).", "ωB97M-V single point of a molecule in the DFT code, with a search for lower electronic states (2 atoms): 25 s on 8 vCPUs (AMD EPYC).", "HSE06-D3(BJ) single point of a molecule in the DFT code, with a search for lower electronic states (22 atoms): 17 s on one H200.", "ωB97M-V single point of a molecule in the DFT code, with a search for lower electronic states (22 atoms): 17 s on one H200.", "rev-vdW-DF2 single point, with a search for lower electronic states (181 atoms): 61 s on 16 vCPUs (AMD EPYC).", "optB88-vdW single point, with a search for lower electronic states (181 atoms): 54 s on 16 vCPUs (AMD EPYC).", "HSE06-D3(BJ) single point, with a search for lower electronic states (181 atoms): 20 s on one H200.", "ωB97M-V single point, with a search for lower electronic states (181 atoms): 35 s on one H200.", "rev-vdW-DF2 single points on 4 structures in the DFT code, with a search for lower electronic states (183 atoms): 251 s on 16 vCPUs (AMD EPYC).", "optB88-vdW single points on 4 structures in the DFT code, with a search for lower electronic states (183 atoms): 265 s on 16 vCPUs (AMD EPYC).", "HSE06-D3(BJ) single points on 4 structures in the DFT code, with a search for lower electronic states (183 atoms): 59 s on one H200.", "ωB97M-V single points on 4 structures in the DFT code, with a search for lower electronic states (183 atoms): 130 s on one H200.", "r²SCAN+rVV10 force constants by finite differences in the DFT code, 11 runs (161 to 183 atoms): 144 to 1,101 s each on 16 vCPUs (AMD EPYC).", "r²SCAN+rVV10 force constants by finite differences in the DFT code, 2 runs (2 to 22 atoms): 25 to 1,275 s each on 8 vCPUs (AMD EPYC)."]}